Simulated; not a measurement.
{"formula": "Rb3CmF8", "space_group": "I4/mmm", "property": "band gap", "method": {"name": "HSE06, without phonons or spin–orbit coupling, but for the values that name the coupling", "program": "dft", "known_error": "We have no test on such magnets, and in our tests on four magnetic dioxides of actinides HSE06 missed the measured gap by 0.3 eV on average."}, "notes": ["The least direct gap is taken within one spin.", "HSE06's band edges were sought on its k-mesh, at points where the ground state's bands lie at or near their edges, and where its own levels pointed to a narrower gap. So a place that symmetry doesn't fix is usually taken from those bands, and is only rough.", "That is with the moments along c, and is only an estimate, since a magnet's band edges may be other states in the two methods.", "Coordinates of k are in the reciprocal axes of the conventional cell.", "The remaining notes are on the crystal's structure and ground state.", "Nearly all the compounds of Cm from which the hull is built are copies of like elements' compounds, so a missing competing phase is likelier than usual.", "A partly filled 5f shell has several states in r²SCAN, and a calculation can end in one that is up to 0.1 eV per atom above the lowest, with another gap and another ranking of the magnetic orders.", "The ground state's moments on curium are the spins alone, without the orbital moments that spin–orbit coupling brings. The real moments on curium, and their order, may be quite different, or they may vanish.", "r²SCAN puts the filled 5f levels of curium too high and the empty ones too low, so the real gap may be much wider than r²SCAN's, as it was by 1.5 to 2 eV in our tests of three dioxides.", "r²SCAN can choose the wrong magnetic order, or give one to a crystal that really has none."], "caution": "The crystal's structure or ground state is in some doubt; see the notes after the results.", "structure": {"cell": {"a": 6.138, "c": 12.188}, "sites": [["Rb", "2a", 0, 0, 0], ["Rb", "4d", 0, 0.5, 0.25], ["Cm", "2b", 0, 0, 0.5], ["F", "16m", 0.206, 0.206, 0.3948]], "relaxed_in": "r²SCAN", "starting_structure": "a guess, made by putting other elements into another crystal's structure, with its cell estimated from like compounds, by learned potentials and a fit to DFT's volumes"}, "values": {"band_gap_eV": 1.12, "gap_type": "indirect", "valence_top_at": "Γ", "conduction_bottom_at": "near k = (0.3, 0.3, 0)", "least_direct_gap_eV": 1.17, "least_direct_gap_at": "near k = (0.25, 0.25, 0)", "band_gap_with_spin_orbit_eV": 1.17}, "ground_state": {"method": "r²SCAN", "program": "dft", "energy_above_hull_meV_per_atom": 2, "band_gap_eV": 0.17, "band_gap_with_spin_orbit_eV": 0.22, "magnetic_order": "ferromagnetic", "kind_of_order_is_decided_in_this_method": false}, "notes_on_the_results": {"notes": ["Both edges belong to the majority spin.", "The gap with spin–orbit coupling is HSE06's, plus the 0.05 eV that the coupling adds to the gap in r²SCAN on this structure.", "The coupling changes the ground state's gap by at most a third, and on average narrows its direct gaps by under a third of the least one, so the bands are taken not to be inverted by it.", "The remaining notes are on the crystal's structure and ground state.", "The magnetic order is undecided, since the lowest states are too close to rank with confidence.", "A distortion to a lower symmetry strains the crystal by up to 0.5% and shifts atoms by up to 0.03 Å, which is averaged out in the structure that is given."]}, "run_times": {"this_property": ["HSE06 single point with band energies, 2 runs (12 atoms, 32 k-points, bands at 3 k-points, spin-polarised): 1.8 to 3.3 min each on 16 vCPUs (Intel Xeon).", "PBEsol+U single point, 2 runs (12 atoms, 16 k-points, spin-polarised): 8 to 18 s each on 4 vCPUs.", "PBEsol+U search for the lowest filling of the orbitals (12 atoms, 16 k-points, spin-polarised, light settings): 24 s on 4 vCPUs (Intel Xeon).", "Together these used 85 vCPU-minutes."]}}